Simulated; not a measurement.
{"formula": "TiCrCo", "space_group": "Amm2", "property": "magnetocrystalline anisotropy and orbital moments", "method": {"name": "r²SCAN with spin–orbit coupling, in the projected form, by second variation, summed by tetrahedra, without the spins' canting", "program": "dft", "known_error": "On 20 ferromagnetic metals in our tests, given their measured structures and orders, it had the measured easy direction for 16 and the anisotropy constant within a factor of two for 10, but another order can reverse its sign. r²SCAN has no unique form for spins that can tilt. On 60 random magnets with small cells, in the DFT code but with smearing, older PAW data and coarser k-meshes, the spin–orbit part in its multicollinear form, which we trust less, differed from the projected form's by a median of 21%, and had the other sign for 6."}, "notes": ["In the calculated order, spins are parallel out to 2.37 Å, and opposed in all of the Cr1–Cr2 pairs at 2.40 Å and in none of the Cr2–Cr2 pairs at 2.44 Å. An element's sites are numbered as they come in the structure. The real crystal's pattern can be another.", "The anisotropy is for 0 K, and includes the dipolar energy. We haven't tested the orbital moments against measurements.", "The remaining notes are on the crystal's structure and ground state.", "r²SCAN puts the magnetic metals Cr, Fe and Co too low in energy beside many of their compounds, so one that has been made can seem unstable, most of all where that element is among its competing phases.", "r²SCAN can give a metal moments that are too large, or that the real one lacks, and can choose the wrong order."], "caution": "Some of these results are doubtful; see the notes after them.", "structure": {"cell": {"a": 7.688, "b": 4.769, "c": 8.421}, "sites": [["Ti", "4c", 0.1894, 0, 0], ["Ti", "4c", 0.3132, 0, 0.3303], ["Cr", "4c", 0.2535, 0, 0.6669], ["Cr", "4d", 0, 0.2443, 0.2503], ["Co", "2a", 0, 0, 0.4912], ["Co", "2b", 0.5, 0, 0.8367], ["Co", "4e", 0.5, 0.2434, 0.0797]], "relaxed_in": "r²SCAN", "starting_structure": "a guess, made by putting other elements into another crystal's structure, and relaxing or resizing it with learned potentials"}, "values": {"anisotropy_constant_MJ_per_m3": 0.0069, "anisotropy_energy_meV_per_magnetic_atom": 0.0008, "easy_axis": "b", "hard_axis": "c", "direction_is_clear_of_the_k_point_error": false, "spin_magnetisation_T": 0.19, "orbital_moments_μB": {"spins along b": {"Ti1": 0.004, "Ti2": -0.009, "Cr1": -0.005, "Cr2": -0.007, "Co1": 0.036, "Co2": 0.057, "Co3": 0.068}, "spins along a": {"Ti1": 0.0, "Ti2": -0.016, "Cr1": -0.015, "Cr2": -0.006, "Co1": 0.034, "Co2": 0.071, "Co3": 0.07}}}, "ground_state": {"method": "r²SCAN", "program": "dft", "energy_above_hull_meV_per_atom": 225, "magnetic_order": "ferrimagnetic", "kind_of_order_is_decided_in_this_method": false}, "notes_on_the_results": {"notes": ["Spin–orbit coupling is added to the collinear state by second variation. In r²SCAN the spin moments within atomic spheres are Ti2 −0.23, Cr1 1.33, Cr2 −1.03, Co1 −0.98, Co2 1.23, Co3 1.22 μB. The magnetic atoms are taken to be those of Cr1, Cr2, Co1, Co2 and Co3.", "The easiest direction comes out as b. Spins along a cost 0.0008 meV per magnetic atom more, and along c, the hardest, 0.0113. The barrier between the first two is K = 0.007 MJ/m³, to within about 0.070 from the k-points and how they are summed. K is too near its error, so which direction is easier isn't settled.", "In meV per magnetic atom, the energy along a less that along b is made of −0.0316 from spin–orbit coupling in second variation with smearing, +0.0169 from removing the smearing and +0.0156 from the dipolar fields between the atoms (without a sample's shape). Half the change in each element's spin–orbit energy is Ti −0.0029, Cr +0.0084, Co −0.0366. That splits what two elements cause together equally between them, and would add up to the first part if second order were exact. The shares leave out what removing the smearing adds, so they are at best a rough guide to which element causes the anisotropy.", "Orbital moments are means over a site's atoms, projected on orthogonalised (Löwdin) atomic orbitals, in second variation, and positive where parallel to the atom's spin.", "The anisotropy field 2|K|/M would be 0.091 T and the hardness 0.49, but no field, magnetic hardness or energy product is given as a value, since K's sign isn't settled.", "The dipolar part is summed over the spin density of the run without spin–orbit coupling. It leaves out each atom's field on itself, taking an atom to be all the points that lie nearest to it. With touching spheres as the atoms, it would be +0.0161 meV per magnetic atom, in place of +0.0156.", "In its projected form, r²SCAN sees the spin density only along the direction that is being tested, so a tilt of the spins away from that direction has no exchange field. Symmetry lets the spins cant when they lie along some of these directions. The projected form leaves out the energy of that canting, which can exceed the whole anisotropy, and reverse its sign.", "The finest k-mesh has 6,912 points. The directions' energies are summed on it by tetrahedra, which have no smearing but converge more slowly with the k-mesh. The density, the spin and orbital moments and the elements' shares have a Gaussian smearing of 0.1 eV. The PAW data and the cutoff, of 561 eV, are the defaults of the DFT code.", "The remaining notes are on the crystal's structure and ground state.", "The magnetic order is undecided, since the lowest states are too close to rank with confidence."]}, "run_times": {"this_property": ["r²SCAN single point (12 atoms, 256 k-points, spin-polarised): 3.1 min on 8 vCPUs (Intel Xeon).", "NumPy and SciPy, dipolar sum over the spin density: 15 s on 8 vCPUs (Intel Xeon).", "r²SCAN single point with force-theorem magnetic anisotropy, continued from the converged state, 2 runs (12 atoms, 256 k-points, spin-polarised): 24 min (2,048-point k-mesh for the non-self-consistent bands) and 46 min (6,912-point k-mesh for the non-self-consistent bands) on 8 vCPUs (Intel Xeon).", "Together these used 9.8 vCPU-hours."]}}